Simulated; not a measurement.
{"formula": "Zr3O3N2", "space_group": "Cmc2_1", "property": "relaxed structure and formation energy", "method": {"name": "r²SCAN", "program": "dft", "known_error": "On oxides and halides in our tests, it missed measured formation enthalpies by 0.07 eV per atom and volumes by 1% on average. Its competing phases and elements may have used any of our builds. Put on one zero, their energies agreed within 0.13 meV per atom in nine of ten, but about one magnetic run in fifty ended in another state."}, "notes": ["A learned potential took the relaxation's first steps, and DFT finished it. No distortion of lower symmetry was looked for, except any that an order of spins or orbitals brings, so the crystal may be unstable against one.", "The hull is built from a list of measured and predicted phases of these elements, in the same method. Most of those were relaxed by a learned potential and then loosely by DFT, which in a few left the potential's cell as it was.", "In our tests the cohesive energies of 22 transition metals missed by 0.4 eV per atom on average, and a compound carries its elements' errors in proportion.", "A label such as Zr1 counts that element's sites, in the structure's order.", "The formation energy is relative to ω-Zr (lower in r²SCAN than its usual form), O₂ molecules and N₂ molecules.", "The gap in r²SCAN is typically 20 to 30% too narrow, by our tests."], "values": {"formation_energy_eV_per_atom": -2.839, "energy_above_hull_meV_per_atom": 67, "cohesive_energy_eV_per_atom": 7.24, "band_gap_eV": 3.24, "gap_is_direct": false, "least_direct_gap_eV": 3.3, "density_g_per_cm3": 5.05, "volume_Å3_per_atom": 14.37, "magnetic_order": "none", "dimensions_of_bonding": 3, "is_polar": true, "nearest_neighbours_Å": {"Zr–N": 2.05, "Zr–O": 2.05}, "neighbours": {"Zr1 and Zr3": "2 N at 2.05 to 2.24 Å and 4 O at 2.08 to 2.27 Å", "Zr2": "3 O (1 at 2.05, 1 at 2.35 and 1 at 2.49 Å) and 3 N (1 at 2.06 and 2 at 2.13 Å)", "O1": "3 Zr (1 at 2.05, 1 at 2.08 and 1 at 2.16 Å)", "O2": "4 Zr (2 at 2.13, 1 at 2.27 and 1 at 2.49 Å)", "O3": "4 Zr (2 at 2.09, 1 at 2.26 and 1 at 2.35 Å)", "N1": "3 Zr (1 at 2.05, 1 at 2.06 and 1 at 2.08 Å)", "N2": "4 Zr (2 at 2.13, 1 at 2.21 and 1 at 2.24 Å)"}, "shortest_distances_of_other_pairs_Å": {"Zr–Zr": 3.18}, "lowest_mixture_of_other_formulas": [{"formula": "Zr2ON2", "space_group": "P1", "share_of_atoms": 0.625, "formation_energy_eV_per_atom": -2.404, "structure_is_from": "the Materials Project"}, {"formula": "ZrO2", "space_group": "P2_1/c", "share_of_atoms": 0.375, "formation_energy_eV_per_atom": -3.742, "structure_is_from": "the Materials Project"}], "energy_above_that_mixture_meV_per_atom": 67}, "structure": {"cell": {"a": 3.966, "b": 10.741, "c": 10.794}, "sites": [["Zr", "4a", 0, 0.1352, 0], ["Zr", "4a", 0, 0.1372, 0.3839], ["Zr", "4a", 0, 0.1841, 0.69], ["O", "4a", 0, 0.0433, 0.822], ["O", "4a", 0, 0.245, 0.1793], ["O", "4a", 0, 0.308, 0.5203], ["N", "4a", 0, 0.048, 0.5524], ["N", "4a", 0, 0.2924, 0.8636]], "relaxed_in": "r²SCAN", "before_relaxation": {"source": "a calculated one from the Materials Project", "space_group": "Cmc2_1", "cell": {"a": 4.01, "b": 10.837, "c": 10.892}, "sites": [["Zr", "4a", 0, 0.1361, 0], ["Zr", "4a", 0, 0.1355, 0.386], ["Zr", "4a", 0, 0.1862, 0.6909], ["O", "4a", 0, 0.0448, 0.8228], ["O", "4a", 0, 0.2435, 0.1798], ["O", "4a", 0, 0.3072, 0.5201], ["N", "4a", 0, 0.047, 0.5546], ["N", "4a", 0, 0.2947, 0.8642]]}}, "notes_on_the_results": {"notes": ["Through their 4 O and 2 N, Zr1 and Zr3 each share edges with 6 Zr, and corners with 4 Zr (Zr–O/N–Zr 121 to 156°). Through its 3 O and 3 N, Zr2 shares edges with 6 Zr, and corners with 4 Zr (Zr–N/O–Zr 121 to 156°).", "Another structure of this formula, one from the Materials Project in space group Cm, lies 64 meV per atom below the crystal. That structure has a formation energy of −2.903 eV per atom and 14.3 Å³ per atom, and is listed with 16 atoms in its primitive cell. On its own mesh of k-points, that structure's gap is 3.1 eV in r²SCAN.", "No moments survive from a start with parallel spins.", "The band gap is indirect, from a point near k = (0.18, 1, 0) to a point near k = (0, 0.83, 0). At their nearest, the two edges' k-points lie 0.29 Å⁻¹ apart. The least direct gap lies at a point near k = (0, 0.86, 0). Here k is in the reciprocal axes of the conventional cell."]}, "run_times": {"relaxation_and_ground_state": ["The learned potential PET-MAD, first guess at the structure, which DFT may not use (16 atoms): 12 s on 4 vCPUs (Intel Xeon).", "r²SCAN single point, 2 runs (16 atoms): 20 s (48 k-points, spin-polarised) and 27 s (180 k-points) on 4 vCPUs (AMD EPYC).", "r²SCAN relaxation (16 atoms, 48 k-points, 6 steps): 19 s on 4 vCPUs (AMD EPYC).", "r²SCAN single point with band energies (16 atoms, 48 k-points, bands at 77 k-points): 14 s on 16 vCPUs (AMD EPYC).", "r²SCAN single point with band energies, 2 runs (16 atoms, 48 k-points): 13 s (bands at 8 k-points) and 19 s (bands at 31 k-points) on 4 vCPUs (AMD EPYC).", "Together these used 11 vCPU-minutes."]}}